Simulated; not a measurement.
{"formula": "In2Se3", "space_group": "Cc", "property": "point defect", "of": {"defect": "As on Se's site", "site": ["Se", "4a", 0.1781, 0.0801, 0.3912]}, "method": {"name": "r²SCAN+rVV10 supercell at one k-point, searched from several starting structures in PBEsol, corrected for its size, and set against HSE06's band edges", "program": "VASP 6.6.1, with our DFT code for the band edges and the permittivity, our DFT code for the search for higher spins, and pydefect 0.10.1 for the correction", "known_error": "Twenty-four acceptors' levels were 0.26 eV from measured ones on average, and mostly too deep; formation energies were 0.5 eV off for Schottky and Frenkel pairs, nearly all in halides, and a like calculation of neutral oxygen vacancies was 0.8 eV off."}, "notes": ["Only the nearest neighbours are listed, so longer bonds may be left out."], "caution": "Some of these results are doubtful; see the notes after them.", "structure": {"cell": {"a": 7.093, "b": 12.275, "c": 7.077, "beta": 109.23}, "sites": [["In", "4a", 0, 0.0847, 0], ["In", "4a", 0.0281, 0.2558, 0.5036], ["Se", "4a", 0.1249, 0.4243, 0.3517], ["Se", "4a", 0.138, 0.2669, 0.8956], ["Se", "4a", 0.1781, 0.0801, 0.3912]], "relaxed_in": "r²SCAN+rVV10", "starting_structure": "a calculated one from the Alexandria database"}, "values": {"host_band_gap_eV": 1.48, "stable_charges": null, "transition_levels": [{"charges": "0/-1", "above_valence_band_eV": 0.36, "below_conduction_band_eV": 1.12}], "formation_energy_with_fermi_level_at_valence_band_top_eV": {"0": 1.14, "-1": 1.5}, "formation_energy_with_fermi_level_in_mid_gap_eV": 0.76, "growth_for_these_energies": {"favours_the_defect": "most", "chemical_potentials_from_elements_at_0_K_eV": {"As": 0.0, "Se": -0.63}, "in_equilibrium_with": ["elemental As", "solid InAs from the Materials Project"]}, "unpaired_electrons": {"0": 1, "-1": 0}, "capture_of_a_carrier": {"charge_before": 0, "captures": "electron", "zero_phonon_line_eV": 1.13, "relaxation_energy_eV": 0.2, "mean_phonon_energy_meV": 16, "huang_rhys_factor": null, "classical_barrier_to_nonradiative_capture_eV": null, "emission_peak_if_radiative_eV": 0.93, "emission_width_at_300_K_eV": 0.24}}, "ground_state": {"method": "r²SCAN+rVV10", "program": "our DFT code", "energy_above_hull_meV_per_atom": 9, "magnetic_order": "none"}, "notes_on_the_results": {"notes": ["Charges from +1 to −1 were calculated, in a supercell of 50 atoms whose images lie 11.6 Å apart. There, at one mean-value k-point, away from Γ, VASP relaxed eleven defect structures with PBEsol, and then, with r²SCAN+rVV10, the best at each charge that the defect held. A relaxation stops, often at its first step in the second functional, once it is predicted to gain under 4 meV more in the first or 8 meV in the second, and that gain is counted. One that runs out of steps may have up to 50 meV left. The size correction (after Kumagai and Oba) uses a static permittivity of 9.7 to 13.5 by axis. Of three sites it is on the one that is lowest at a charge of −1, by 0.02 and 0.52 eV in PBEsol. Its other charges were started only there, and on another site its levels may differ.", "Aligned by the mean electrostatic potential, HSE06's valence-band top lies 0.29 eV below r²SCAN+rVV10's, and its conduction-band bottom 0.19 eV above r²SCAN+rVV10's, whose gap is 1.00 eV with the supercell's settings. Unless it is said below, a deep level stays put while those edges move, so its depth changes by that edge's shift.", "It isn't known whether the defect can turn positive.", "At a charge of −1, it has 3 In at 2.60 Å, where Se had 3 In at 2.64 Å, and lies 0.3 Å off the site. At a charge of 0, with one unpaired electron and 44% of the atoms' spin on one As and one Se, it has 3 In at 2.61 to 2.64 Å, where Se had 3 In at 2.64 Å, and lies 0.3 Å off the site.", "At a charge of +1 it or the atoms near it can rearrange, but the best such structure that was found didn't come out stable: it has 3 In at 2.66 to 2.74 Å and 1 Se at 2.85 Å, where Se had 3 In at 2.64 Å, and lies 0.5 Å off the site.", "Where a closed shell's last filled and first empty orbitals lay close in energy and were at least partly localised, our DFT code relaxed it in r²SCAN+rVV10 both without spin and as a triplet. For the charge of +1, where they lay 0.25 eV apart, the triplet lies 0.20 eV higher than the closed shell once the spread carriers have moved with the band edges (0.09 eV lower before). So the spin at +1 is unsure in r²SCAN+rVV10. No state with opposed spins and no net moment was sought.", "For the charge of +1 the higher spin is passed over only for how its spread carriers are counted. With the true, wider gap the defect might hold them otherwise than in r²SCAN+rVV10, and that spin might then be the lower. So the energy at a charge of +1 turns on that, and isn't settled. That leaves the list of stable charges unsettled.", "At a charge of 0 the defect can capture an electron from the conduction-band bottom, which frees 1.13 eV. The atoms then move, by 3.8 amu^½ Å in mass-weighted distance, and give 0.20 eV to phonons, so the emission peaks at 0.93 eV. Of that relaxation, 0.07 eV is the correction for the cell's size, mostly for the ions' polarisation beyond it. The motion and its forces are only those within the cell. By the forces that set off that motion, the phonons' mean energy is 16 meV. That makes the band 0.13 eV wide at half its height in the cold, and 0.24 eV at 300 K. The classical barrier to capture and the Huang–Rhys factor are too sensitive to the small forces that were left on the initial structure to be given. Any error in HSE06's gap passes into these energies. Stiff modes rule the phonons' mean energy, so a Huang–Rhys factor made from it would be a lower bound. In our tests in GaN, this method's emission peaks were 0.15 to 0.9 eV too low.", "This method gives each carrier all of its band edge's move from r²SCAN to HSE06, or none of it, though a carrier may really take a part. Carriers that several atoms near the defect share are given none, which may leave the calculated state too low at a charge of +1 and 0. So the energy at a charge of +1 turns on that, and isn't settled.", "With two or more holes, this defect may have a lower structure than the search found, since the atoms around it can then bond or move in more ways than were tried. So the values that this is likeliest to change aren't given, and the others are for the structures that were found.", "The remaining notes are on the crystal's structure and ground state.", "The crystal lies 9 meV per atom above another structure of this formula, one built by analogy with a form of In₂S₃, in space group I4_1/amd.", "At its size, the gap in r²SCAN+rVV10 is typically 20 to 40% too narrow, by our tests, and can be under half the real one."]}, "run_times": {"this_property": ["Our DFT code, r²SCAN single point, 2 runs (10 atoms): 14 s (36 k-points) and 36 s (135 k-points) on 4 vCPUs (AMD EPYC).", "Our DFT code, r²SCAN single point with band energies, 2 runs (10 atoms, 36 k-points): 15 s (bands at 5 k-points) and 38 s (bands at 64 k-points) on 4 vCPUs (AMD EPYC).", "Our DFT code, HSE06 single point (10 atoms, 4×4×4 k-mesh): 2.8 min on 16 vCPUs (AMD EPYC).", "Our DFT code, r²SCAN single point with band energies (10 atoms, 4×4×4 k-mesh, bands at 4 k-points): 24 s on 4 vCPUs (AMD EPYC).", "Our DFT code, r²SCAN DFPT Γ-point phonons, permittivity and Born charges with their ground state (10 atoms, 100 k-points, further k-points of its own for the field's response): 2.2 min on 16 vCPUs (AMD EPYC).", "pydefect, finite-size charge corrections, 16 runs: 1 to 3 s each on 4 vCPUs, summing to 36 s.", "Our DFT code, r²SCAN+rVV10 relaxation of a supercell's atoms, to compare its spins, 2 runs (50 atoms, 1 k-point): 81 s (2 steps) and 6.4 min (spin-polarised, 6 steps) on 4 vCPUs (Intel Xeon).", "Its runs, timed or not, include those on the perfect crystal, and any on an element, but not those behind its hull of competing phases."]}}